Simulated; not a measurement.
{"series": "Single impacts of Br at 25 eV on monoclinic HfO₂(-111), along the normal, aimed at a point 0.1 Å from the highest atom of the first element in the host's formula", "what_changes": "the surface's ending or coverage, and with it the atoms at the aim", "about": "These values are gathered from the members' own records, and the series may have further members that aren't given here. A pair of members is compared in the methods that have both. The methods disagree on it if two put it in opposite orders, each by more than any stated margin, and it's otherwise too close to tell if one is within that margin. Signs are counted likewise. A percentage is null where the mean size is within the margin. Agreement between methods doesn't show that they're right.", "quantities": [{"quantity": "the share of its energy that the projectile takes away, in %", "methods_and_checks": ["Each value is from one trajectory of a neutral atom into a slab at rest, by Born–Oppenheimer dynamics in VASP in the functional that is named. It hasn't been checked against measurements. The periodic cells are small, which can change what leaves and the damage. Such cells were tested against much larger ones with Ar, on a learned potential. Where either cell lost an atom off its top, both lost as many in about 70%. The counts of broken bonds differed by 28% of their mean. Bonds are judged by distance."], "members": [{"member": "bare monoclinic HfO₂(-111)", "note": "In r²SCAN: The Br is reflected, and keeps 3.54 eV (14.2% of its energy). Nothing else leaves within 554 fs. No bond is left broken or new. Its own record lists a doubt.", "r²SCAN": 14.2, "PBEsol": 13.6, "RPBE": 15.6}, {"member": "fluorinated monoclinic HfO₂(-111), with 18.3 F per nm²", "note": "In r²SCAN: The Br stays, and once relaxed lies 2.2 Å above the host's top, bonded to 1 Hf (2.57 Å). Knocked off the top: F. Once relaxed, atoms of the slab that have moved by over 1 Å: 1 F (it began 1.8 Å above the host's top), of which 1 took a like atom's place. The furthest move is 3.11 Å. Bonds between its remaining atoms that are broken: 1 Hf–F. New ones: 2 Hf–F (1.91 to 2.37 Å). Its own record lists a doubt.", "r²SCAN": 0.0}]}, {"quantity": "the projectile's greatest depth beneath the top layer of Hf atoms, in Å", "methods_and_checks": ["Each value is from one trajectory of a neutral atom into a slab at rest, by Born–Oppenheimer dynamics in VASP in the functional that is named. It hasn't been checked against measurements. That layer's height is the one above which the slab at rest has about one such atom per 30 Å²."], "members": [{"member": "bare monoclinic HfO₂(-111)", "note": "Its highest Hf, which is bonded to 6 O, lies 0.3 Å above that layer, and its highest atom of any kind 1.2 Å. Its own record lists a doubt.", "r²SCAN": -1.82, "PBEsol": -1.81, "RPBE": -1.85}, {"member": "fluorinated monoclinic HfO₂(-111), with 18.3 F per nm²", "note": "Its highest Hf, which is bonded to 3 O and 5 F, lies 0.3 Å above that layer, and its highest atom of any kind 2.1 Å. Its own record lists a doubt.", "r²SCAN": -1.91}]}, {"quantity": "the greatest kinetic energy of any of the slab's atoms, in eV", "methods_and_checks": ["Each value is from one trajectory of a neutral atom into a slab at rest, by Born–Oppenheimer dynamics in VASP in the functional that is named. It hasn't been checked against measurements."], "members": [{"member": "bare monoclinic HfO₂(-111)", "note": "Its own record lists a doubt.", "r²SCAN": 16.93, "PBEsol": 17.46, "RPBE": 16.61}, {"member": "fluorinated monoclinic HfO₂(-111), with 18.3 F per nm²", "note": "Its own record lists a doubt.", "r²SCAN": 10.87}]}, {"quantity": "the potential energy at the step with the greatest force on the projectile, in eV", "methods_and_checks": ["Single points in VASP on structures from one r²SCAN trajectory for each member, counted from the slab at rest and the projectile far away. All the methods share those structures, and what an impact leaves is partly chance, so their agreement doesn't make a jump between members a trend. No such energy has been checked against a measurement."], "members": [{"member": "bare monoclinic HfO₂(-111)", "note": "Its own record lists a doubt.", "r²SCAN": 17.65, "r²SCAN+rVV10": 17.45, "PBEsol": 16.8, "RPBE": 18.53}, {"member": "fluorinated monoclinic HfO₂(-111), with 18.3 F per nm²", "note": "Its own record lists a doubt.", "r²SCAN": 10.56, "r²SCAN+rVV10": 10.27, "PBEsol": 9.68, "RPBE": 11.47}], "agreement": {"margin": 0.2, "all methods": {"on_each_member's_sign": {"agree": 2, "disagree": 0}, "on_each_pair's_order": {"agree": 1, "disagree": 0}}, "r²SCAN+rVV10 against r²SCAN": {"on_each_member's_sign": {"agree": 2, "disagree": 0}, "on_each_pair's_order": {"agree": 1, "disagree": 0}, "mean_difference": -0.245, "mean_absolute_difference_as_percent_of_the_mean_size": 1.7, "mean_absolute_difference_in_changes_between_members_as_percent_of_their_mean_size": 1.3}, "PBEsol against r²SCAN": {"on_each_member's_sign": {"agree": 2, "disagree": 0}, "on_each_pair's_order": {"agree": 1, "disagree": 0}, "mean_difference": -0.865, "mean_absolute_difference_as_percent_of_the_mean_size": 6.1, "mean_absolute_difference_in_changes_between_members_as_percent_of_their_mean_size": 0.4}, "RPBE against r²SCAN": {"on_each_member's_sign": {"agree": 2, "disagree": 0}, "on_each_pair's_order": {"agree": 1, "disagree": 0}, "mean_difference": 0.895, "mean_absolute_difference_as_percent_of_the_mean_size": 6.3, "mean_absolute_difference_in_changes_between_members_as_percent_of_their_mean_size": 0.4}}}]}